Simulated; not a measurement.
{"formula": "SrIrGa2", "space_group": "Cmcm", "property": "optical response and colour of a metal", "method": {"name": "r²SCAN", "program": "dft", "known_error": "In our tests on 21 metals, its reflectance near 633 nm missed the measured one by 4 percentage points in the median, but by 19 to 28 in copper, TiN and AuAl₂, and in an earlier test by 38 in VN."}, "notes": ["The spectrum is that of independent particles, without local fields or spin–orbit coupling. The free electrons' damping isn't calculated, but taken as 0.1 eV. The transitions between bands are smeared by 0.1 eV, and their lifetimes, which would smooth peaks and dips, are left out.", "A reflectance is a flat surface's at normal incidence, and the colour is that of its mirror reflection in daylight. They and ε are means over polarisations. The film is free-standing and has that mean ε, and the sunlight is AM1.5G. The sphere is far smaller than the wavelength, and a value for a range is a mean over photon energy.", "The lowest plasmon is taken as the first energy at which ε₁ rises through zero with an ε₂ under 2, or under 5 if that zero is sharp. The strongest peak of energy loss can lie far higher. Over 8 eV ε₁ often grazes zero, so the plasmon can be many eV wide, and another zero could have counted. Its energy hasn't been tested against measurement."], "values": {"unscreened_plasma_energy_of_free_electrons_eV": 4.48, "least_unscreened_plasma_energy_over_polarisations_eV": 2.46, "polarisation_of_plasmon_and_onset": "along a", "lowest_plasmon_eV": 13.6, "interband_onset_eV": null, "reflectance_percent": {"450 nm": 44, "550 nm": 57, "633 nm": 59, "650 nm": 58}, "permittivity_at_633_nm": {"ε1": -7.3, "ε2": 15}, "interband_ε2": {"0.5 eV": 39, "0.75 eV": 29, "1 eV": 30, "1.25 eV": 23, "1.5 eV": 20, "2 eV": 14, "3 eV": 6.7, "5 eV": 5.3}, "plasmonic_quality_−ε1/ε2_at_633_nm": 0.49, "colour_CIELAB": {"L*": 80, "a*": -1, "b*": 13, "C*": 13}, "sunlight_absorbed_by_an_opaque_piece_percent": 42, "daylight_through_a_10_nm_film_percent": 37, "width_of_hyperbolic_range_eV": 0.0, "absorption_of_a_small_sphere_in_water_um2_per_um3": {"400 to 700 nm": 26, "700 to 1350 nm": 6.0}, "mean_interband_ε2_from_800_to_2500_nm": 27}, "structure": {"cell": {"a": 4.164, "b": 11.314, "c": 7.286}, "sites": [["Sr", "4c", 0, 0.0551, 0.25], ["Ir", "4c", 0, 0.7836, 0.25], ["Ga", "8f", 0, 0.3257, 0.0575]], "relaxed_in": "r²SCAN", "starting_structure": "a calculated one from the Alexandria database"}, "ground_state": {"method": "r²SCAN", "program": "dft", "energy_above_hull_meV_per_atom": 28, "magnetic_order": "none"}, "notes_on_the_results": {"notes": ["The free electrons' plasma energy is 4.48 eV (5.3 along a, 2.5 along b and 5.1 along c). The plasmon is given for light polarised along a, where the crystal conducts best. That polarisation's ε₁ first rises through zero at 4.93 eV, but with an ε₂ of 4.9 that is too damped to count as a plasmon. With such a loss a zero counts only if its width is under a fifth of its energy, and this one's width is 2.62 eV. The lowest zero that is sharp, or has little loss, is the plasmon at 13.60 eV.", "Up to 8 eV, the mean ε₂ of the transitions between bands has local peaks of 8.2 at 3.8 eV and 5.9 at 6.8 eV. For light polarised along a, the ε₂ of the transitions between bands is already over 1 at 0.3 eV, the lowest energy that is looked at, so no onset is given. A clear window, in which it stays under 1 just above the plasmon, is looked for only where the plasmon lies under 5 eV.", "At 633 nm, by axis, ε is −18 + 22i along a, 4.4 + 12i along b and −8.6 + 12i along c. Depending on the polarisation, it reflects 73% along a, 40% along b and 64% along c, a contrast of 33 points.", "The absorption of a small sphere of it in water has no strong, clear peak between 0.5 and 5 eV, but rises to 68 μm² per μm³ by 5 eV. The sphere's plasmon needs ε₁ near −3.5 and a small ε₂.", "From 2.67 eV to 5.98 eV, ε₁ is negative for one polarisation and positive for another, and that is the widest of several such stretches. But to count as hyperbolic it has to be larger in size than ε₂ in both, and no such range is 0.05 eV wide. Within that stretch it comes nearest at 4.96 eV, where ε is 0.10 + 4.9i along a, 2.5 + 5.1i along b and −3.1 + 6.1i along c."]}, "run_times": {"this_property": ["r²SCAN single point with independent-particle optics (8 atoms, 384 k-points, 70 empty bands, k·p interpolation between the k-points): 12 min on 4 vCPUs (AMD EPYC)."]}}